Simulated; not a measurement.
{"formula": "TlHgGaCl4", "space_group": "C2/m", "property": "orbital make-up of the electronic states", "method": {"name": "r²SCAN+rVV10, with Löwdin's projections of the states", "program": "our DFT code", "known_error": "In our tests on 61 crystals, our DFT code and VASP agreed within 0.05 eV on a centre and 1 point on a share nine times in ten, but another choice of orbitals often changes a share by 10 to 60% of itself, and typically moves a centre by 0.1 eV, or by 0.3 for an early metal's d and 0.7 for a metal's p."}, "notes": ["Our DFT code projects the states on free atoms' orbitals, made orthogonal by Löwdin's method, and our own script averages over energy, so counts and shares are approximate.", "A shell's centre is the mean energy of the middle 80% of its filled states, over all its element's atoms, and its marks are the means around their 10% and 90% points. Its count includes its share of the bonds, so a formally empty shell has one too.", "Energies are from the valence-band top, and states are counted down to −17 eV. A shell may have gaps between its marks, so its centre is a mean and needn't be a level. Weight in a distant band can pull a mark far out, and the centre too.", "The shares of the highest filled and the lowest empty state are means over any states that are degenerate with them. Those within 0.3 eV can differ, since a flatter band nearby can outweigh that state.", "These states are calculated without spin–orbit coupling, which would split Hg 5d and Tl 6p.", "The remaining notes are on the crystal's structure and ground state.", "Without spin–orbit coupling, the gap in r²SCAN+rVV10 of a halide of Tl or Pb is typically about 10% too narrow.", "With spin–orbit coupling a gap in r²SCAN+rVV10 is usually too narrow, so it needn't be nearer the real one than the gap without."], "caution": "Some of these results are doubtful; see the notes after them.", "structure": {"cell": {"a": 13.9, "b": 9.12, "c": 8.241, "beta": 115.05}, "sites": [["Tl", "4i", 0.2087, 0, 0.2911], ["Hg", "4i", 0.4425, 0, 0.6438], ["Ga", "4i", 0.178, 0, 0.7692], ["Cl", "4i", 0.0492, 0, 0.8535], ["Cl", "4i", 0.3269, 0, 0.0096], ["Cl", "8j", 0.1635, 0.1909, 0.5998]], "relaxed_in": "r²SCAN+rVV10", "starting_structure": "a calculated one from the Alexandria database"}, "values": {"filled_shells": {"Tl 6s": {"electrons_per_atom": 2.0, "centre_eV": -3.76, "lower_mark_eV": -5.3, "upper_mark_eV": -1.3}, "Tl 6p": {"electrons_per_atom": 0.7, "centre_eV": null, "lower_mark_eV": null, "upper_mark_eV": -1.0}, "Hg 5d": {"electrons_per_atom": 10.0, "centre_eV": -4.44, "lower_mark_eV": -4.7, "upper_mark_eV": -4.1}, "Ga 4s": {"electrons_per_atom": 0.9, "centre_eV": -9.04, "lower_mark_eV": -15.8, "upper_mark_eV": -6.0}, "Ga 4p": {"electrons_per_atom": 1.5, "centre_eV": null, "lower_mark_eV": null, "upper_mark_eV": -3.3}, "Cl 3p": {"electrons_per_atom": 5.4, "centre_eV": -2.75, "lower_mark_eV": -5.0, "upper_mark_eV": -1.8}}, "shares_within_0.3_eV_of_the_valence_band_top_percent": {"Cl 3p": 10, "Tl 6p": 5, "Tl 6s": 4, "Ga 4p": 1, "Ga 4s": 1, "the rest": 79}, "shares_within_0.3_eV_of_the_conduction_band_bottom_percent": {"Tl 6p": 44, "Ga 4s": 18, "Cl 3p": 13, "Ga 4p": 2, "the rest": 22}, "shares_of_the_highest_filled_state_percent": {"Cl 3p": 11, "Tl 6s": 5, "Tl 6p": 4, "Ga 4p": 1, "the rest": 79}, "shares_of_the_lowest_empty_state_percent": {"Tl 6p": 43, "Ga 4s": 19, "Cl 3p": 13, "Ga 4p": 2, "the rest": 21}}, "ground_state": {"method": "r²SCAN+rVV10", "program": "our DFT code", "energy_above_hull_meV_per_atom": 87, "magnetic_order": "none"}, "notes_on_the_results": {"notes": ["Part of Tl 6p lies far down, among the s bands, which pull its lower mark down to −15.3 eV, and can pull its centre too, which comes out at −4.37 eV, so neither is given as a value.", "Part of Ga 4p lies far down, among the s bands, which pull its lower mark down to −15.9 eV, and can pull its centre too, which comes out at −8.04 eV, so neither is given as a value.", "The rest of the states lies in shells that aren't named, such as most elements' outer s, or in no orbital, as between the atoms. At the valence-band top it is so large that the named shells are a poor description. Most metals' empty p shells aren't projected on, so their neighbours' counts and shares take in part of that weight."]}, "run_times": {"this_property": ["Our DFT code, r²SCAN+rVV10 single point with density of states (14 atoms, 4×4×4 k-mesh, 8×8×8 k-mesh for the density of states): 60 s on 16 vCPUs (Intel Xeon)."]}}